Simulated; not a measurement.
{"formula": "Ta2N3", "space_group": "Pnma", "property": "a calculation that gave no result", "of": {"calculation": "a search for hops in a learned potential", "settings": {"ion": "N", "by": "interstitial"}}, "method": {"name": "a search for hops in a learned potential, for the crystal as relaxed in r²SCAN", "program": "UPET 0.3.1, and the DFT code"}, "structure": {"cell": {"a": 8.19, "b": 2.981, "c": 8.148}, "sites": [["Ta", "4c", 0.021, 0.25, 0.1869], ["Ta", "4c", 0.1938, 0.25, 0.5051], ["N", "4c", 0.121, 0.25, 0.9515], ["N", "4c", 0.2802, 0.25, 0.1998], ["N", "4c", 0.4535, 0.25, 0.8747]], "relaxed_in": "r²SCAN", "starting_structure": "a calculated one from the Materials Cloud three-dimensional crystals database, as copied in the data set Massive Atomic Diversity"}, "ground_state": {"method": "r²SCAN", "program": "dft", "energy_above_hull_meV_per_atom": 55, "magnetic_order": "none"}, "notes_on_the_results": {"notes": ["No barrier is given for interstitial N in all three directions, since the search in the learned potential failed to reach the saddle of a hop that may decide the barrier, and a second search, in PET-OMat, gave no sound path either. So DFT had no sound path to calculate. The search ran in the learned potential PET-MAD, in a supercell of 80 atoms that repeats every 10.1 Å, with the crystal's lattice held. The interstitial and its saddles were then relaxed again in a cell of 320 atoms (16.3 Å), whose energies are given. The interstitial can rest in several forms. Form A is at (0.21, 0.25, 0.26), with 2 Ta at 1.94 to 2.06 Å and 1 N at 1.26 Å. Form B, which is 0.63 eV higher, is at (0.20, 0.64, 0.17), with 3 Ta at 1.95 to 2.18 Å and 1 N at 1.36 Å. Energies are counted from the interstitial's lowest form. The interstitial's lowest hop is one from form A to form B, in which 2 atoms move together, by 1.37 and 0.75 Å, with its saddle at 1.25 eV. Of 40 candidate hops, 1 was followed to a saddle. Halfway along, and roughly relaxed by the potential in the smaller cell, 3 hops whose saddles weren't reached lie at 0.18 eV (though its saddle is probably over 0.68), 0.95 eV and 1.27 eV. The search broke down there, so that is no result. Their bands had their highest images at 24.02 eV, 8.49 eV and 27.56 eV when given up, which is no result either. The search was then repeated with PET-OMat as the potential. As the potential relaxes them, without DFT, the hops that it followed to a saddle cross the crystal in all three directions at 2.95 eV, which is at best an upper limit. That figure doesn't count as a value. As the potential relaxes it, a form of the interstitial has equivalent places 0.6 Å apart, which the search counts as one. No saddle was sought for the step between them, so if the path needs that step, the barrier may be higher. Halfway along, and roughly relaxed by the potential in the smaller cell, 3 hops whose saddles weren't reached lie at 0.98 eV, 1.15 eV and 1.30 eV. The search broke down there, so that is no result. Their bands had their highest images at 25.94 eV, 27.72 eV and 27.09 eV when given up, which is no result either. Every barrier, place, length and energy here, but the perfect crystal's, comes from structures that the learned potential relaxed and DFT didn't. Fixed settings of the search for hops, unless a run says otherwise: BFGS relaxes the defect's forms to 0.015 eV/Å or for 150 steps, whichever comes first. Each hop is first relaxed halfway along, in up to 5 of the roomiest ways past the atoms in between. Only hops that may bear on a barrier, and a few more, get a band, by one of those ways. Another way gets one only if its middle lies below that band's top, so a lower way can be missed. A band starts with 5 to 9 images between its ends, and has springs of 1 eV/Å² and the improved tangent. FIRE moves it to 0.3 eV/Å or for 25 steps, and then, with its top image climbing and looser limits for the others, to 0.04 eV/Å or for 80 steps. A band that passes a resting place is split there. A top image that hasn't settled is then moved on its own, by BFGS. A hop is given up if its ends relax to other places, if over 0.12 eV/Å is left on its top image, or if an atom jumps over 2.2 Å between images. In a larger cell BFGS relaxes each form and saddle to 0.01 eV/Å or for 110 steps, with a saddle kept from moving along its band. Any band still running 120 minutes into the search is stopped, and so is any relaxation at 180 minutes. Within one search, any second potential only recalculates the energies, with no atom moved, and its figures aren't given here."]}, "run_times": {"this_calculation": ["The learned potential PET-MAD, relaxations and nudged elastic bands for an interstitial's hops, then single points of the smaller cell in PET-OMat (81 atoms, at least 1 path, minima and saddles relaxed again with 321 atoms): 2.0 h on 16 vCPUs (AMD EPYC).", "The learned potential PET-OMat, relaxations and nudged elastic bands for an interstitial's hops, then single points of the smaller cell in PET-MAD (81 atoms, at least 6 paths, minima and saddles relaxed again with 321 atoms): 85 min on 16 vCPUs (AMD EPYC).", "Together these used 55 vCPU-hours."]}}